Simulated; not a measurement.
{"formula": "SrCu(SeO3)2", "space_group": "C2/c", "property": "relaxed structure and formation energy", "method": {"name": "r²SCAN", "program": "dft", "known_error": "On oxides and halides in our tests, it missed measured formation enthalpies by 0.07 eV per atom and volumes by 1% on average. Its competing phases and elements may have used any of our builds. Put on one zero, their energies agreed within 0.13 meV per atom in nine of ten, but about one magnetic run in fifty ended in another state."}, "notes": ["A learned potential took the relaxation's first steps, and DFT finished it. No distortion of lower symmetry was looked for, except any that an order of spins or orbitals brings, so the crystal may be unstable against one.", "The hull is built from a list of measured and predicted phases of these elements, in the same method. Most of those were relaxed by a learned potential and then loosely by DFT, which in a few left the potential's cell as it was.", "In our tests the cohesive energies of 22 transition metals missed by 0.4 eV per atom on average, and a compound carries its elements' errors in proportion.", "A label such as O1 counts that element's sites, in the structure's order.", "The formation energy is relative to fcc Sr (ferromagnetic in r²SCAN, unlike the real metal; the moments lower that metal by about 8 meV per Sr atom), fcc Cu, trigonal Se and O₂ molecules.", "Our list of phases has no other structure of this formula, so none was compared.", "r²SCAN binds monovalent Cu in oxides too weakly against divalent Cu and the metal, by about 0.1 eV for each Cu atom in our test against measurement. So it makes Cu₂O unstable against CuO and Cu, though the real one is stable.", "Its gap is called direct or indirect in the zone of the magnetic cell, which is twice as large as the crystal's primitive cell and folds its bands.", "r²SCAN can choose the wrong magnetic order, or give one to a crystal that really has none."], "caution": "Some of these results are doubtful; see the notes after them.", "values": {"formation_energy_eV_per_atom": -1.437, "energy_above_hull_meV_per_atom": 0, "cohesive_energy_eV_per_atom": 4.22, "band_gap_eV": 1.81, "gap_is_direct": false, "least_direct_gap_eV": 1.86, "density_g_per_cm3": 4.39, "volume_Å3_per_atom": 15.33, "magnetic_order": "antiferromagnetic", "kind_of_order_is_decided_in_this_method": true, "net_moment_μB_per_formula_unit": 0.0, "dimensions_of_bonding": 3, "is_polar": false, "nearest_neighbours_Å": {"Se–O": 1.67, "Cu–O": 1.92, "Sr–O": 2.58}, "neighbours": {"Sr": "8 O at 2.58 to 2.79 Å", "Cu": "4 O (2 at 1.92 and 2 at 1.95 Å) [CuO₄ square, angles 86 to 94°]", "Se": "3 O (1 at 1.67, 1 at 1.72 and 1 at 1.73 Å) [SeO₃ trigonal pyramid]", "O1": "1 Se at 1.73 Å, 1 Cu at 1.95 Å (Se–O–Cu 116°) and 1 Sr at 2.79 Å", "O2": "1 Se at 1.72 Å, 1 Cu at 1.92 Å (Se–O–Cu 120°) and 1 Sr at 2.58 Å", "O3": "1 Se at 1.67 Å and 2 Sr at 2.61 and 2.63 Å"}, "shortest_distances_of_other_pairs_Å": {"Sr–Cu": 3.74}, "lowest_mixture_of_other_formulas": [{"formula": "Sr2Cu(SeO3)3", "space_group": "P-1", "share_of_atoms": 0.75, "formation_energy_eV_per_atom": -1.639, "structure_is_from": "the Materials Project"}, {"formula": "CuSeO3", "space_group": "Pbca", "share_of_atoms": 0.25, "formation_energy_eV_per_atom": -0.789, "structure_is_from": "the Materials Project"}], "energy_above_that_mixture_meV_per_atom": -11}, "measured": ["Measured at an unlisted temperature: a = 7.929 Å, b = 5.132 Å, c = 14.997 Å and β = 90.53° (Effenberger, Journal of Solid State Chemistry 70, 303, 1987; COD 1529834). The relaxed volume is 0.5% larger. In the measured cell, the relaxed fractional coordinates put every atom within 0.04 Å of its measured place.", "Measured: volume 15.26 Å³/atom (diffraction)."], "structure": {"cell": {"a": 8.007, "b": 5.135, "c": 14.915, "beta": 90.34}, "sites": [["Sr", "4e", 0, 0.0541, 0.25], ["Cu", "4a", 0, 0, 0], ["Se", "8f", 0.146, 0.4968, 0.4071], ["O", "8f", 0.0251, 0.293, 0.0823], ["O", "8f", 0.0495, 0.2058, 0.8957], ["O", "8f", 0.1971, 0.4381, 0.3006]], "relaxed_in": "r²SCAN", "before_relaxation": {"source": "a measured one from the Crystallography Open Database", "space_group": "C2/c", "cell": {"a": 7.929, "b": 5.132, "c": 14.997, "beta": 90.53}, "sites": [["Sr", "4e", 0, 0.0469, 0.25], ["Cu", "4a", 0, 0, 0], ["Se", "8f", 0.144, 0.498, 0.4056], ["O", "8f", 0.0256, 0.2921, 0.0826], ["O", "8f", 0.0448, 0.2078, 0.8959], ["O", "8f", 0.1935, 0.4413, 0.2998]]}}, "notes_on_the_results": {"notes": ["Through its 8 O, Sr shares edges with 2 Cu and 2 Se, and corners with 4 Sr and 4 Se. Through its 4 O, Cu shares edges with 2 Sr, and corners with 4 Se. Through its 3 O, Se shares an edge with 1 Sr, and corners with 2 Sr and 2 Cu.", "The relaxed crystal is itself among the listed phases, one from the Materials Project, and the Materials Project or the COD lists a sample in its space group.", "Without a U, the gap in r²SCAN of a compound with moments on an open d shell can be several times too narrow."]}, "run_times": {"relaxation_and_ground_state": ["r²SCAN single point, 4 runs (20 atoms): from 14 s (30 k-points, spin-polarised, light settings) to 22 s (30 k-points, spin-polarised) on 4 vCPUs, summing to 66 s.", "r²SCAN single point, 15 runs (spin-polarised): from 6 s (20 atoms, 30 k-points, light settings) to 46 s (80 atoms, 32 k-points) on 16 vCPUs (AMD EPYC), summing to 4.3 min.", "r²SCAN relaxation (20 atoms, 30 k-points, spin-polarised, 8 steps): 18 s on 16 vCPUs (AMD EPYC).", "r²SCAN single point with band energies, 2 runs (40 atoms, 64 k-points, spin-polarised): 59 s (bands at 51 k-points) and 75 s (bands at 66 k-points) on 16 vCPUs (AMD EPYC).", "Together these used 1.9 vCPU-hours."]}}